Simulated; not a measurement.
{"formula": "Gd2MnSbO7", "space_group": "Imma", "property": "band gap", "method": {"name": "HSE06, without phonons or spin–orbit coupling, but for the values that name the coupling", "program": "dft", "known_error": "In our tests on 44 magnetic insulators of 3d metals, HSE06 missed the measured gap, mostly an edge of absorption, by 0.7 eV on average, and was usually too wide."}, "notes": ["HSE06 can hold up moments and open a false gap in a compound that is really a metal, as many with one d electron or a mixed valence are.", "That is with the moments along c, and is only an estimate, since a magnet's band edges may be other states in the two methods.", "Coordinates of k are in the reciprocal axes of the conventional cell.", "The remaining notes are on the crystal's structure and ground state.", "r²SCAN+U can choose the wrong magnetic order, or give one to a crystal that really has none."], "caution": "The crystal's structure or ground state is in some doubt; see the notes after the results.", "structure": {"cell": {"a": 7.121, "b": 7.457, "c": 10.346}, "sites": [["Gd", "4a", 0, 0, 0], ["Gd", "4c", 0.25, 0.25, 0.25], ["Mn", "4d", 0.25, 0.25, 0.75], ["Sb", "4b", 0, 0, 0.5], ["O", "4e", 0, 0.25, 0.1225], ["O", "4e", 0, 0.25, 0.4254], ["O", "4e", 0, 0.25, 0.8278], ["O", "16j", 0.2047, 0.0342, 0.6252]], "relaxed_in": "r²SCAN+U (U = 1.7 eV on Mn)", "starting_structure": "a calculated one from the Materials Project"}, "values": {"band_gap_eV": 1.69, "gap_type": "direct", "valence_top_at": "Γ", "conduction_bottom_at": "Γ", "least_direct_gap_eV": 1.69, "band_gap_with_spin_orbit_eV": 1.69, "sizes_of_the_largest_moments_within_atomic_spheres_μB": {"Gd": 6.86, "Mn": 3.42}}, "ground_state": {"method": "r²SCAN+U", "program": "dft", "energy_above_hull_meV_per_atom": 9, "band_gap_eV": 0.33, "band_gap_with_spin_orbit_eV": 0.33, "magnetic_order": "ferrimagnetic", "kind_of_order_is_decided_in_this_method": false}, "notes_on_the_results": {"notes": ["Both edges belong to the majority spin.", "The valence bands are as high at a point near k = (0, 0.28, 0), to within 0.01 eV.", "Spin–orbit coupling doesn't change the gap in r²SCAN+U on this structure, and so is taken not to change HSE06's.", "The coupling changes the ground state's gap by at most a third, and on average narrows its direct gaps by under a third of the least one, so the bands are taken not to be inverted by it.", "The remaining notes are on the crystal's structure and ground state.", "The magnetic order is undecided, since the lowest states are too close to rank with confidence."]}, "run_times": {"this_property": ["HSE06 single point with band energies (22 atoms, 3×3×3 k-mesh, bands at 6 k-points, spin-polarised): 89 s on 16 vCPUs (Intel Xeon)."]}}